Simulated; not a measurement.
{"formula": "GdRu2SiC", "space_group": "Cmcm", "property": "Bader charges", "method": {"name": "r²SCAN, with Bader's analysis of the density", "program": "our DFT code", "known_error": "In our tests on over 100 crystals, our DFT code's and VASP's mean charges of an element differed by 0.01 e in the median, and by about 0.3 e at most, in perchlorates, where our DFT code's match a calculation with all the electrons."}, "notes": ["A Bader charge is not an oxidation state: in a salt it's usually smaller, and in an alloy it also counts how the atoms share the space.", "Our own script averages the atoms' charges, and gives any maximum of the density on a bond between two like atoms of a non-metal or metalloid to those atoms.", "Electrons between the atoms, as in an electride, count as an atom's unless the density has a maximum there.", "The remaining notes are on the crystal's structure and ground state.", "r²SCAN can choose the wrong magnetic order in a metal."], "structure": {"cell": {"a": 3.835, "b": 11.052, "c": 7.133}, "sites": [["Gd", "4c", 0, 0.4509, 0.25], ["Ru", "8f", 0, 0.1642, 0.0574], ["Si", "4c", 0, 0.7297, 0.25], ["C", "4a", 0, 0, 0]], "relaxed_in": "r²SCAN", "starting_structure": "a measured one from the Crystallography Open Database"}, "values": {"mean_charges_e": {"Gd": 1.72, "Ru": -0.38, "Si": 0.17, "C": -1.13}, "mean_basin_volumes_Å3": {"Gd": 15.8, "Ru": 17.2, "Si": 13.5, "C": 11.9}}, "ground_state": {"method": "r²SCAN", "program": "our DFT code", "energy_above_hull_meV_per_atom": 0, "magnetic_order": "antiferromagnetic"}, "run_times": {"this_property": ["Our DFT code, r²SCAN single point with Bader charges (20 atoms, 400 k-points, spin-polarised): 2.3 min on 16 vCPUs (AMD EPYC)."]}}